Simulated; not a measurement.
{"formula": "Cs3Al2Sb3", "space_group": "P2_1/m", "property": "point defect", "of": {"defect": "Mg on Al's site"}, "method": {"name": "HSE06 supercell at one k-point, with the atoms held where r²SCAN+rVV10 left them after a search in PBEsol, and corrected for its size", "program": "VASP 6.6.1, with our DFT code for the band gap and the permittivities, and pydefect 0.10.1 for the correction", "known_error": "Only two deep acceptors' levels were checked, which were 0.06 and 0.13 eV deeper than measured; it binds localised holes less deeply than our study in r²SCAN, by up to 2 eV in the widest gaps."}, "notes": ["Charges from +1 to −1 were calculated, in a supercell of 48 atoms whose images lie 10.7 Å apart. There, at one mean-value k-point, away from Γ, VASP relaxed nine defect structures with PBEsol, and then, with r²SCAN+rVV10, the best at each charge that the defect held. A relaxation stops, often at its first step in the second functional, once it is predicted to gain under 4 meV more in the first or 8 meV in the second, and that gain is counted. One that runs out of steps may have up to 50 meV left. The size correction (after Kumagai and Oba) uses a static permittivity of 9.7 to 15.3 by axis.", "This Mg has no valence electron left to give once the defect's charge is −1, so at +1 the further holes are on the host's atoms. Only the nearest neighbours are listed, so longer bonds may be left out.", "The remaining notes are on the crystal's structure and ground state.", "Without spin–orbit coupling, a narrow gap in r²SCAN+rVV10 of a compound of Sb, Te, Hg or Tl can be too wide as well as too narrow."], "caution": "Some of these results are doubtful; see the notes after them.", "structure": {"cell": {"a": 8.562, "b": 6.374, "c": 11.609, "beta": 109.52}, "sites": [["Cs", "2e", 0.0352, 0.25, 0.1455], ["Cs", "2e", 0.3499, 0.25, 0.9416], ["Cs", "2e", 0.9632, 0.25, 0.5973], ["Al", "4f", 0.4886, 0.4992, 0.3476], ["Sb", "2e", 0.3171, 0.25, 0.4629], ["Sb", "2e", 0.6812, 0.25, 0.2682], ["Sb", "2e", 0.718, 0.25, 0.8219]], "relaxed_in": "r²SCAN+rVV10", "starting_structure": "a guess, made by putting other elements into another crystal's structure, and relaxing or resizing it with learned potentials"}, "values": {"host_band_gap_eV": 1.26, "stable_charges": [1, 0, -1], "further_charges_may_be_stable": true, "transition_levels": [{"charges": "+1/0", "above_valence_band_eV": 0.1, "below_conduction_band_eV": 1.16}, {"charges": "0/-1", "above_valence_band_eV": 0.2, "below_conduction_band_eV": 1.06}]}, "ground_state": {"method": "r²SCAN+rVV10", "program": "our DFT code", "energy_above_hull_meV_per_atom": 0, "magnetic_order": "none"}, "notes_on_the_results": {"notes": ["VASP then ran HSE06 on three of the defect's structures and on the perfect cell, with the atoms held. Those are the states that were stable in r²SCAN or might become so, and the hybrid hasn't tested any other charge. The valence-band top is the perfect cell's highest level, moved by r²SCAN's step from its k-point to the true top, and the gap of 1.3 eV is HSE06's by our DFT code. These values leave out spin–orbit coupling, which narrows the ground state's gap by 0.02 eV.", "As the Fermi level rises through the gap, the defect's charge goes from +1 to 0, then −1. (+1/0) lies 0.10 eV above the valence-band top and 1.16 eV below the conduction-band bottom. (0/−1) lies 0.20 eV above the valence-band top and 1.06 eV below the conduction-band bottom.", "Counting from the valence-band top, the study from r²SCAN+rVV10's energies, in the same gap, has (0/−1) at 0.25 eV. That study's energy at a charge of 0 isn't plain r²SCAN's, whose self-interaction tends to spread a carrier. The trapped hole's energy is taken from its orbital, as calculated in the same structure without that carrier.", "At a charge of −1, it has 4 Sb at 2.81 to 2.92 Å and 2 Al at 3.15 to 3.18 Å, where Al had 4 Sb at 2.67 to 2.79 Å and 2 Al at 3.19 Å. At a charge of 0, with one unpaired electron and 75% of the atoms' spin on two Sb, it has 4 Sb at 2.77 to 2.92 Å and 2 Al at 3.16 Å, where Al had 4 Sb at 2.67 to 2.79 Å and 2 Al at 3.19 Å. At a charge of +1, it has 4 Sb at 2.72 to 2.77 Å and 3 Al at 2.96 to 3.13 Å, where Al had 4 Sb at 2.67 to 2.79 Å and 2 Al at 3.19 Å, and lies 0.7 Å off the site, and 2 Sb atoms have moved 0.7 to 0.8 Å off their sites, and two Sb have formed a bond of 3.07 Å.", "No starting structure put a second hole into the first one's distortion, so a state with two may lie lower than any here, which would deepen its level or add one.", "The charge 0 is stable by only 0.05 eV, which is within this method's error, so it may not be stable at all. The level (+1/0) lies so near the valence-band top that the charge +1 may not be stable."]}, "run_times": {"this_property": ["Our DFT code, r²SCAN single point (16 atoms, 18 k-points): 5 s on 4 vCPUs (AMD EPYC).", "Our DFT code, r²SCAN single point (16 atoms, 72 k-points): 6 s on 16 vCPUs (AMD EPYC).", "Our DFT code, r²SCAN single point with band energies, 2 runs (16 atoms, 18 k-points): 6 s (bands at 27 k-points) and 8 s (bands at 56 k-points) on 16 vCPUs (AMD EPYC).", "Our DFT code, r²SCAN single point with band energies (16 atoms, 36 k-points, bands at 4 k-points): 10 s on 4 vCPUs (AMD EPYC).", "Our DFT code, HSE06 single point with band energies (16 atoms, 24 k-points, bands at 4 k-points): 1.8 min on 32 vCPUs (AMD EPYC).", "Our DFT code, r²SCAN DFPT Γ-point phonons, permittivity and Born charges with their ground state (16 atoms, 36 k-points, further k-points of its own for the field's response): 71 s on 16 vCPUs (AMD EPYC).", "pydefect, finite-size charge corrections, 13 runs: 1 to 2 s each on 4 vCPUs (AMD EPYC), summing to 25 s.", "Its runs, timed or not, include those on the perfect crystal, and the semilocal search for the defect's structures."]}}